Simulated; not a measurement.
{"formula": "NaBaInTe3", "space_group": "P2_1/m", "property": "electric field gradients and quadrupole couplings", "method": {"name": "r²SCAN+rVV10", "program": "dft", "known_error": "In our tests on 74 crystals, 83 quadrupole couplings of various elements lay typically 10% from the measured ones, and within 25% four times in five, though small ones can be far off."}, "notes": ["The gradients are for atoms at rest. Vzz is the tensor's principal value of largest size. A coupling is the size of eQVzz/h, for the isotope's tabulated quadrupole moment Q (Stone, IAEA, INDC(NDS)-0833, 2021). A site's number counts its element's sites in the structure's order.", "Spin–orbit coupling is left out, which can move the gradients at and beside In and Te. In our tests it moved some heavy elements' by next to nothing, and Bi's in Bi₂Se₃ by over half.", "The remaining notes are on the crystal's structure and ground state.", "Without spin–orbit coupling, a narrow gap in r²SCAN+rVV10 of a compound of Sb, Te, Hg or Tl can be too wide as well as too narrow.", "With spin–orbit coupling a gap in r²SCAN+rVV10 is usually too narrow, so it needn't be nearer the real one than the gap without."], "caution": "Some of these results are doubtful; see the notes after them.", "structure": {"cell": {"a": 8.358, "b": 4.57, "c": 11.527, "beta": 94.09}, "sites": [["Na", "2e", 0.1575, 0.25, 0.0764], ["Ba", "2e", 0.6533, 0.25, 0.2982], ["In", "2e", 0.7846, 0.25, 0.6876], ["Te", "2e", 0.0808, 0.25, 0.8091], ["Te", "2e", 0.2797, 0.25, 0.4579], ["Te", "2e", 0.5789, 0.25, 0.8653]], "relaxed_in": "r²SCAN+rVV10", "starting_structure": "a calculated one from the Alexandria database"}, "values": {"sites": {"Na": {"Vzz_1e21_V_per_m2": 0.31, "asymmetry": 0.37, "isotope": "23Na", "quadrupole_coupling_size_MHz": 0.782, "highest_NQR_line_MHz": 0.4}, "Ba": {"Vzz_1e21_V_per_m2": 4.81, "asymmetry": 0.32, "isotope": "137Ba", "quadrupole_coupling_size_MHz": 27.4, "highest_NQR_line_MHz": 13.9}, "In": {"Vzz_1e21_V_per_m2": 6.43, "asymmetry": 0.92, "Vzz_axis": "along b", "isotope": "115In", "quadrupole_coupling_size_MHz": 120, "highest_NQR_line_MHz": 18.6}, "Te1": {"Vzz_1e21_V_per_m2": 37.6, "asymmetry": 0.05}, "Te2": {"Vzz_1e21_V_per_m2": -35.5, "asymmetry": 0.71}, "Te3": {"Vzz_1e21_V_per_m2": 39.4, "asymmetry": 0.06}}}, "ground_state": {"method": "r²SCAN+rVV10", "program": "dft", "energy_above_hull_meV_per_atom": 42, "magnetic_order": "none"}, "notes_on_the_results": {"notes": ["By Löwdin's projections, In's p orbital along the axis of Vzz holds 0.58 electrons, and the two across it 0.62 each on average. These counts move charge from anions to cations, so they compare only between sites with like neighbours, and to about 0.03 electron. In our tests an imbalance of under 0.2 electron followed the gradient poorly.", "Where the asymmetry is near 1, Vzz's sign and axis say little."]}, "run_times": {"this_property": ["r²SCAN+rVV10 single point with electric field gradients (12 atoms, 96 k-points): 24 s on 16 vCPUs (Intel Xeon).", "r²SCAN+rVV10 single point (12 atoms, 96 k-points): 18 s on 16 vCPUs (Intel Xeon).", "Together these used 11 vCPU-minutes."]}}